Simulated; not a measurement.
{"formula": "Pb4ZrTi3O12", "space_group": "I4mm", "property": "Seebeck coefficient against doping and temperature", "of": {"carriers": "holes"}, "method": {"name": "Boltzmann equation at a constant relaxation time, on r²SCAN's bands with spin–orbit coupling", "program": "The DFT code and BoltzTraP2 26.3.1"}, "notes": ["BoltzTraP2 interpolated the bands from 104 k-points that symmetry leaves distinct, and misses further points near the edges by about 1 meV.", "Each mass is that of one parabolic band with as many holes and the same conductivity or Seebeck coefficient.", "The values without an axis are for grains of all orientations side by side.", "While one sign of carrier conducts, the coefficient depends on how the relaxation time changes with energy, and not on its length. The second set of values has scattering in proportion to the density of states, which in doped crystals missed measurements by more, nearly always falling short, and sometimes had the wrong sign.", "The highest power factor is sought among the dopings of 10¹⁷ to 10²¹ per cm³ that give the coefficient the carriers' own sign, and leave the Fermi level within 0.5 eV of the gap.", "Doping only moves the Fermi level in the static crystal's bands, which is crude at 10²¹ per cm³. Phonon drag and polarons are left out, and whether the crystal can be so doped or so heated isn't calculated.", "The remaining notes are on the crystal's structure and ground state.", "The gap in r²SCAN is typically 20 to 30% too narrow, by our tests."], "caution": "Some of these results are doubtful; see the notes after them.", "values": {"net_doping_per_cm3": [1e+18, 1e+19, 1e+20, 1e+21], "seebeck_coefficient_microvolt_per_K": {"300 K": [498, 302, 124, 31], "600 K": [586, 389, 199, 62], "900 K": [641, 443, 250, 93]}, "seebeck_coefficient_with_scattering_by_density_of_states_microvolt_per_K": {"300 K": [452, 257, 88, 9], "600 K": [535, 338, 151, 20], "900 K": [584, 386, 194, 35]}, "seebeck_coefficient_by_axis_microvolt_per_K": {"a": {"300 K": [500, 303, 125, 31], "600 K": [587, 389, 199, 61], "900 K": [640, 442, 249, 92]}, "c": {"300 K": [493, 298, 124, 32], "600 K": [586, 388, 200, 66], "900 K": [643, 445, 253, 101]}}, "conductivity_over_relaxation_time_1e18_per_ohm_m_s": {"300 K": [0.045, 0.45, 4.5, 36], "600 K": [0.043, 0.43, 4.2, 34], "900 K": [0.04, 0.4, 4.0, 32]}, "conductivity_over_relaxation_time_by_axis_1e18_per_ohm_m_s": {"a": {"300 K": [0.055, 0.56, 5.5, 44], "600 K": [0.054, 0.53, 5.2, 42], "900 K": [0.05, 0.5, 4.9, 39]}, "c": {"300 K": [0.024, 0.24, 2.4, 19], "600 K": [0.023, 0.23, 2.2, 19], "900 K": [0.022, 0.22, 2.1, 18]}}, "fermi_level_below_the_valence_band_top_eV": {"300 K": [-0.09, -0.02, 0.06, 0.31], "600 K": [-0.23, -0.11, 0.03, 0.3], "900 K": [-0.39, -0.21, -0.02, 0.28]}, "conductivity_mass_in_electron_masses": {"300 K": [0.63, 0.62, 0.63, 0.79], "600 K": [0.65, 0.65, 0.66, 0.82], "900 K": [0.7, 0.7, 0.71, 0.88]}, "seebeck_mass_in_electron_masses": {"300 K": [1.0, 1.0, 1.0, 1.0], "600 K": [1.0, 1.0, 1.0, 1.1], "900 K": [1.0, 1.0, 1.0, 1.1]}, "highest_power_factor_over_relaxation_time_1e10_W_per_m_K2_s": {"300 K": 7.0, "600 K": 18, "900 K": 32}, "doping_at_that_power_factor_per_cm3": {"300 K": 8e+19, "600 K": 2e+20, "900 K": 4e+20}, "seebeck_coefficient_at_that_power_factor_microvolt_per_K": {"300 K": 137, "600 K": 139, "900 K": 147}, "gap_of_these_bands_eV": 2.4}, "structure": {"cell": {"a": 7.869, "c": 8.669}, "sites": [["Pb", "8c", 0.241, 0.241, 0], ["Zr", "2a", 0, 0, 0.2853], ["Ti", "2a", 0, 0, 0.7703], ["Ti", "4b", 0, 0.5, 0.2744], ["O", "2a", 0, 0, 0.0594], ["O", "2a", 0, 0, 0.5675], ["O", "4b", 0, 0.5, 0.0734], ["O", "8d", 0.2482, 0, 0.8185], ["O", "8d", 0.2601, 0, 0.3261]], "relaxed_in": "r²SCAN", "starting_structure": "an ordered model of a disordered alloy, made by putting other elements into a structure from the Materials Project or the Crystallography Open Database and relaxing it with the learned potential PET-OMat"}, "ground_state": {"method": "r²SCAN", "program": "dft", "energy_above_hull_meV_per_atom": 17, "magnetic_order": "none"}, "notes_on_the_results": {"notes": ["The bands have a gap of 2.40 eV, against a gap of 2.42 eV without spin–orbit coupling.", "Within 0.3 eV of their top, the valence bands have maxima at the zone-boundary point k = (0, 0, 1) (one valley, shared by 2 bands). Here k is in the reciprocal axes of the conventional cell. Valleys with a barrier of under 15 meV between them count as one."], "on_the_method": {"known_error": "In our only tests with gaps over 1 eV in r²SCAN, on three oxides and TiCoSb, whose gaps reach 2.2 eV, it fell short of all 14 measured coefficients, typically by a third."}}, "run_times": {"this_property": ["r²SCAN+SOC single point with band energies, 3 runs (20 atoms, 32 k-points): from 31 s (bands at 25 k-points) to 69 s (bands at 80 k-points) on 16 vCPUs (AMD EPYC), summing to 2.2 min.", "BoltzTraP2, band interpolation and Boltzmann transport (20 atoms, 26 bands, 104 irreducible k-points): 10 s on 4 vCPUs (AMD EPYC).", "BoltzTraP2, band interpolation and search for valleys (20 atoms, 26 bands, 104 irreducible k-points): 3 s on 4 vCPUs (AMD EPYC).", "Together these used 37 vCPU-minutes."]}}